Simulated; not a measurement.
{"formula": "La4GaSn3", "space_group": "Pmm2", "property": "magnetic ground state among collinear orders", "method": {"name": "r²SCAN", "program": "dft", "known_error": "On metals with no moment on V to Ni or in an f shell in our tests, it told rightly whether a magnet has a net moment or is an antiferromagnet in 4 of 7, gave moments to 7 of 18 that have no magnetic order, and made weak magnets' moments several times too large. Its competing phases and elements may have used any of our builds. Put on one zero, their energies agreed within 0.13 meV per atom in nine of ten, but about one magnetic run in fifty ended in another state."}, "notes": ["The moments are spins alone, and a site's is that within a sphere whose radius is about 0.4 of its atom's shortest bond.", "A label such as La1 counts that element's sites, in the structure's order.", "The values with spin–orbit coupling rest on a further run, with no atom moved and the spins started along c. All the others leave it out.", "r²SCAN can give a metal moments that are too large, or that the real one lacks, and can choose the wrong order."], "caution": "Some of these results are doubtful; see the notes after them.", "structure": {"cell": {"a": 4.417, "b": 4.758, "c": 11.93}, "sites": [["La", "1a", 0, 0, 0], ["La", "1b", 0, 0.5, 0.488], ["La", "1c", 0.5, 0, 0.7121], ["La", "1d", 0.5, 0.5, 0.2173], ["Ga", "1a", 0, 0, 0.2751], ["Sn", "1b", 0, 0.5, 0.7688], ["Sn", "1c", 0.5, 0, 0.4249], ["Sn", "1d", 0.5, 0.5, 0.9377]], "relaxed_in": "r²SCAN", "starting_structure": "a calculated one from the Alexandria database"}, "values": {"magnetic_order": "antiferromagnetic", "kind_of_order_is_decided_in_this_method": true, "net_moment_μB_per_formula_unit": 0.0, "site_moments_μB": {"La1": [0.14, -0.14], "La2": [0.17, -0.17], "La3": [0.13, -0.13], "La4": [0.18, -0.18]}, "with_spin_orbit": {"sizes_of_spin_moments_μB": {"La": 0.16}}, "without_it_on_the_same_k_points": {"sizes_of_spin_moments_μB": {"La": 0.16}}, "list_of_orders": [{"order": "the ground state's order (spins opposed in all of the La1–La2 pairs at 6.55 Å)", "energy_meV_per_magnetic_atom": -4.3}, {"order": "parallel spins", "energy_meV_per_magnetic_atom": 0}, {"order": "no moments", "energy_meV_per_magnetic_atom": 21}]}, "ground_state": {"method": "r²SCAN", "program": "dft", "energy_above_hull_meV_per_atom": 33}, "notes_on_the_results": {"notes": ["By their coarse meshes of k-points, the list's energies can be several meV off.", "Spins are parallel out to 3.91 Å, and opposed in all of the La1–La3 pairs at 4.08 Å and in none of the La1–La4 pairs at 4.15 Å.", "This is the lowest state found from 16 collinear starts. The list's distances and energies, per La, are from rougher runs with fewer k-points, on the structure relaxed from parallel spins. With the full k-points, and relaxed only where that promised a gain, this state lies 4.9 meV per La below parallel spins. Relaxing this order promised next to no gain, so its structure is the one to which the parallel start relaxed."]}}